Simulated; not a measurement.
{"formula": "TlMoH2Cl8", "space_group": "P-1", "property": "relaxed structure and formation energy", "method": {"name": "r²SCAN+U+rVV10 (U = 2.7 eV on Mo)", "program": "our DFT code", "known_error": "On oxides and halides with a U in our tests, it missed measured formation enthalpies by 0.03 eV per atom and volumes by 2% on average. Its competing phases and elements may have used any of our builds. Put on one zero, their energies agreed within 0.13 meV per atom in nine of ten, but about one magnetic run in fifty ended in another state."}, "notes": ["The values with spin–orbit coupling rest on a further run, with no atom moved and the spins started along c. All the others leave it out. In our tests on six compounds, our DFT code and VASP differed by 0.01 eV per atom on average in the coupling's effect on the formation energy.", "The hull is built from a list of measured and predicted phases of these elements, in the same method. Most of those were relaxed by a learned potential and then loosely by DFT, which in a few left the potential's cell as it was.", "The energies of the metals with a U, and of O₂, F₂ and Cl₂, each have a shift that is fitted to measured formation enthalpies.", "A label such as Cl1 counts that element's sites, in the structure's order.", "Our list of phases has no other structure of this formula, so none was compared.", "r²SCAN+U+rVV10 can choose the wrong magnetic order, or give one to a crystal that really has none."], "caution": "Some of these results are doubtful; see the notes after them.", "structure": {"cell": {"a": 6.265, "b": 5.984, "c": 7.616, "alpha": 77, "beta": 84.68, "gamma": 79.66}, "sites": [["Tl", "1a", 0, 0, 0], ["Mo", "1g", 0, 0.5, 0.5], ["H", "2i", 0.4073, 0.3785, 0.1905], ["Cl", "2i", 0.2037, 0.1345, 0.5583], ["Cl", "2i", 0.3033, 0.6512, 0.3368], ["Cl", "2i", 0.1091, 0.5588, 0.7714], ["Cl", "2i", 0.4518, 0.2037, 0.1082]], "relaxed_in": "r²SCAN+U+rVV10 (U = 2.7 eV on Mo)", "before_relaxation": {"source": "a calculated one from the Alexandria database", "space_group": "P-1", "cell": {"a": 6.824, "b": 7.353, "c": 7.845, "alpha": 70.74, "beta": 85.61, "gamma": 84.12}, "sites": [["Tl", "1a", 0, 0, 0], ["Mo", "1g", 0, 0.5, 0.5], ["H", "2i", 0.3069, 0.2996, 0.1678], ["Cl", "2i", 0.1617, 0.1868, 0.5943], ["Cl", "2i", 0.1659, 0.5643, 0.2069], ["Cl", "2i", 0.2552, 0.6161, 0.5989], ["Cl", "2i", 0.3879, 0.1411, 0.1407]]}}, "values": {"formation_energy_eV_per_atom": -0.848, "energy_above_hull_meV_per_atom": 73, "band_gap_eV": 0.77, "gap_is_direct": false, "least_direct_gap_eV": 0.96, "density_g_per_cm3": 3.56, "volume_Å3_per_atom": 22.77, "magnetic_order": "ferromagnetic", "kind_of_order_is_decided_in_this_method": true, "net_moment_μB_per_formula_unit": 1.0, "formation_energy_with_spin_orbit_eV_per_atom": -0.832, "band_gap_with_spin_orbit_eV": 0.76, "dimensions_of_bonding": 3, "is_polar": false, "nearest_neighbours_Å": {"H–Cl": 1.31, "Mo–Cl": 2.3, "Tl–Cl": 3.41}, "neighbours": {"Tl": "12 Cl at 3.41 to 3.56 Å [TlCl₁₂ cuboctahedron]", "Mo": "6 Cl (2 at 2.30, 2 at 2.35 and 2 at 2.38 Å) [MoCl₆ octahedron]", "H": "1 Cl at 1.31 Å, facing 1 Cl at 2.15 Å (Cl–H···Cl 174°)", "Cl1": "1 Mo at 2.30 Å and 1 Tl at 3.46 Å (Mo–Cl–Tl 94°)", "Cl2": "1 H at 2.15 Å (bonded to another atom), 1 Mo at 2.38 Å and 1 Tl at 3.41 Å (Mo–Cl–Tl 94°)", "Cl3": "1 Mo at 2.35 Å and 2 Tl at 3.42 and 3.56 Å", "Cl4": "1 H at 1.31 Å and 2 Tl at 3.51 and 3.52 Å (Tl–Cl–Tl 126°)"}, "lowest_mixture_of_other_formulas": [{"formula": "TlMoCl6", "space_group": "R3", "share_of_atoms": 0.667, "formation_energy_eV_per_atom": -1.094, "structure_is_from": "our own calculations"}, {"formula": "HCl", "space_group": "Cmc2_1", "share_of_atoms": 0.333, "formation_energy_eV_per_atom": -0.576, "structure_is_from": "the Materials Project"}], "energy_above_that_mixture_meV_per_atom": 73}, "notes_on_the_results": {"notes": ["DFT reaches this structure both by itself and after a learned potential has taken the relaxation's first steps. No distortion of lower symmetry was looked for, except any that an order of spins or orbitals brings, so the crystal may be unstable against one.", "The crystal's relaxation moved far from the starting structure.", "Through its 12 Cl, Tl shares faces with 2 Mo, edges with 4 Tl, and corners with 2 Mo. Through its 6 Cl, Mo shares faces with 2 Tl, and corners with 2 Tl.", "The crystal's strongest bonds, judged by their lengths, formed chains before its relaxation, and now form a three-dimensional network. A bond that joins them, Tl–Cl, has shortened from 4.99 to 3.42 Å.", "The formation energy is relative to hcp Tl, Mo's fitted energy, H₂ molecules and Cl₂'s fitted energy.", "Occupations of the d shells' natural orbitals, out of 1 for each spin, with U = 2.7 eV on Mo: Mo, majority 0.98, 0.50, 0.46, 0.38 × 2 and minority 0.45, 0.44, 0.29, 0.28, 0.21.", "The electrons with a U may settle in several states, and this is the lowest that a search found in this cell.", "The band gap is indirect, from the zone-boundary point k = (0, 0.5, 0.5) to the zone-boundary point k = (0.5, 0.5, 0). Both edges of the gap belong to the majority spin. The least direct gap within one spin lies at a point near k = (0.08, 0.22, −0.37). Here k is in the reciprocal axes of the conventional cell.", "The gap in r²SCAN+U+rVV10 may be too narrow, but a U on Mo or W can also open a gap in a crystal that is really a metal."]}, "run_times": {"relaxation_and_ground_state": ["The learned potential PET-MAD, first guess at the structure, which DFT may not use (12 atoms): 14 s on 4 vCPUs (AMD EPYC).", "Our DFT code, r²SCAN+U+rVV10 single point, 25 runs: from 4 s (12 atoms, 75 k-points, light settings) to 58 s (24 atoms, 40 k-points, spin-polarised, light settings) on 16 vCPUs, summing to 9.3 min.", "Our DFT code, r²SCAN+U+rVV10 single point, 2 runs (12 atoms, 24 k-points, spin-polarised, light settings): 25 to 48 s each on 4 vCPUs (Intel Xeon).", "Our DFT code, r²SCAN+U+rVV10 search for the lowest filling of the orbitals, 3 runs (12 atoms, spin-polarised, light settings): from 79 s (12 k-points) to 7.0 min (8 k-points) on 4 vCPUs (Intel Xeon), summing to 15 min.", "Our DFT code, r²SCAN+U+rVV10 relaxation, 8 runs (spin-polarised): from 14 s (12 atoms, 40 k-points, 2 steps) to 2.6 min (24 atoms, 72 k-points, 12 steps) on 16 vCPUs (Intel Xeon), summing to 11 min.", "Our DFT code, r²SCAN+U+rVV10 relaxation (24 atoms, 84 k-points, spin-polarised, 2 steps): 5.1 min on 32 vCPUs (Intel Xeon).", "Our DFT code, r²SCAN+U+rVV10 single point (24 atoms, 84 k-points, spin-polarised): 3.3 min on 32 vCPUs (Intel Xeon).", "Our DFT code, r²SCAN+U+rVV10 single point with band energies, 4 runs (12 atoms, spin-polarised): from 7 s (144 k-points, bands at 15 k-points) to 43 s (144 k-points, bands at 275 k-points) on 16 vCPUs, summing to 71 s.", "Our DFT code, r²SCAN+U+rVV10+SOC single point with band energies (12 atoms, 48 k-points, bands at 17 k-points): 33 s on 16 vCPUs (Intel Xeon).", "Together these used 12 vCPU-hours."]}}